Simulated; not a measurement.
{"formula": "Y2WO6", "space_group": "P4_2/mnm", "property": "lattice thermal conductivity", "of": {"temperature_K": 300}, "method": {"name": "the phonons' Boltzmann equation with three-phonon, four-phonon and isotope scattering, and wave-like tunnelling between branches, on forces from r²SCAN", "program": "The DFT code, phono3py 4.13 and FourPhonon 1.3, with our own scripts for the force constants", "known_error": "In our test of r²SCAN near 300 K on 44 crystals that are bonded in three dimensions, it lay typically 13% above single crystals' measured values and 50% above polycrystals', and one in ten was off by a factor of 2."}, "notes": ["The crystal is taken as perfectly ordered, and any mixing of its elements on one kind of site, as in a solid solution, would usually lower the conductivity, and greatly if their masses differ widely.", "The conductivity is a mean over directions, for the perfect lattice as it is at 0 K, whether or not that survives to this temperature.", "The force constants were fitted to the forces in 66 randomly displaced supercells, with Born charges found by perturbation theory with r²SCAN.", "The strongest bonds set the cubic forces' share, which says little of a loosely held atom.", "The carriers' medians are weighted by the heat that each mode carries, and that of the free path needn't be the product of the other two. These medians follow whichever modes still carry the heat, so more scattering can raise them.", "Branches are counted from the lowest at each wavevector.", "The phonons' mesh has 405 wavevectors, and a listed mode's share of the heat is that of all its equivalent wavevectors together. The modes nearest Γ also stand for the longer waves that the mesh misses, so their shares, and those of the lowest frequencies, depend on the mesh.", "Tunnelling between branches is in the conductivity, and is left out of the shares of the heat and of the medians.", "An element's sites are numbered in the order in which the structure lists them.", "Wavevectors q are in the reciprocal axes of the conventional cell.", "The values leave out spin–orbit coupling.", "The remaining notes are on the crystal's structure and ground state.", "In a wide-gap oxide of Ti, V, Nb, Ta, Mo or W, the gap in r²SCAN is typically 0 to 15% below the measured edge of absorption, by our tests."], "values": {"conductivity_W_per_m_K": 7.2, "conductivity_by_axis_W_per_m_K": {"a": 7.9, "b": 7.9, "c": 5.9}, "isotopically_pure_conductivity_W_per_m_K": 7.3, "conductivity_in_100_nm_grains_W_per_m_K": 5.2, "conductivity_by_axis_within_one_100_nm_grain_W_per_m_K": {"a": 5.6, "b": 5.6, "c": 4.5}, "frequency_below_which_heat_is_carried_in_100_nm_grains_cm-1": {"50%": 80, "90%": 217}, "percent_of_heat_by_the_lowest_three_branches_in_100_nm_grains": 49, "lattice_thermal_diffusivity_mm2_per_s": 3.0, "isochoric_heat_capacity_MJ_per_m3_K": 2.38, "heat_carriers": {"median_free_path_nm": 22, "median_speed_km_per_s": 3.0, "median_lifetime_ps": 5.4, "percent_of_heat_capacity_that_carries_half_the_heat": 1.6}, "frequency_below_which_heat_is_carried_cm-1": {"50%": 64, "90%": 184}, "percent_of_heat_by_frequency_cm-1": {"0 to 50": 36, "50 to 100": 36, "100 to 150": 15, "150 to 200": 4, "200 to 250": 3, "250 to 300": 1, "over 300": 4}, "percent_of_heat_by_branch": {"1": 26, "2": 22, "3": 13, "4": 5, "5": 3, "6": 5, "7 to 54": 25}, "modes_that_carry_the_most_heat": [{"branch": 1, "at": "q = (1/9, 0, 0)", "equivalent_wavevectors": 4, "frequency_cm-1": 23, "speed_km_per_s": 3.0, "lifetime_ps": 100, "percent_of_heat": 4.5}, {"branch": 3, "at": "q = (1/9, 0, 0)", "equivalent_wavevectors": 4, "frequency_cm-1": 43, "speed_km_per_s": 5.6, "lifetime_ps": 26, "percent_of_heat": 4.4}, {"branch": 1, "at": "q = (1/9, 0, 1/5)", "equivalent_wavevectors": 8, "frequency_cm-1": 35, "speed_km_per_s": 3.4, "lifetime_ps": 43, "percent_of_heat": 3.8}, {"branch": 2, "at": "q = (1/9, 0, 1/5)", "equivalent_wavevectors": 8, "frequency_cm-1": 42, "speed_km_per_s": 4.3, "lifetime_ps": 20, "percent_of_heat": 2.9}, {"branch": 2, "at": "q = (2/9, 1/9, 0)", "equivalent_wavevectors": 8, "frequency_cm-1": 49, "speed_km_per_s": 5.5, "lifetime_ps": 14, "percent_of_heat": 2.6}, {"branch": 2, "at": "q = (1/9, 0, 0)", "equivalent_wavevectors": 4, "frequency_cm-1": 37, "speed_km_per_s": 4.8, "lifetime_ps": 23, "percent_of_heat": 2.6}, {"branch": 1, "at": "q = (2/9, 1/9, 1/5)", "equivalent_wavevectors": 16, "frequency_cm-1": 49, "speed_km_per_s": 3.6, "lifetime_ps": 15, "percent_of_heat": 2.3}, {"branch": 2, "at": "q = (1/9, 1/9, 1/5)", "equivalent_wavevectors": 8, "frequency_cm-1": 50, "speed_km_per_s": 4.1, "lifetime_ps": 19, "percent_of_heat": 2.3}], "heat_capacity_weighted_anharmonic_linewidth_percent_of_frequency": 2.7, "cubic_forces_at_classical_thermal_displacements_percent_of_harmonic": 15, "four_phonon_percent_of_heat_carrying_phonons_scattering": 7, "tunnelling_percent_of_conductivity": 7}, "structure": {"cell": {"a": 4.957, "c": 9.911}, "sites": [["Y", "4e", 0, 0, 0.3325], ["W", "2a", 0, 0, 0], ["O", "4f", 0.2748, 0.2748, 0], ["O", "8j", 0.3161, 0.3161, 0.3554]], "relaxed_in": "r²SCAN", "starting_structure": "a calculated one from the Alexandria database"}, "ground_state": {"method": "r²SCAN", "program": "dft", "energy_above_hull_meV_per_atom": 95, "magnetic_order": "none"}, "notes_on_the_results": {"notes": ["The conductivity would be 8% higher without four-phonon scattering, and 5% lower in the relaxation-time approximation.", "Our own correction for the longest sound waves, which phono3py's mesh samples poorly, gives 11% of the conductivity.", "The grains' walls are taken to scatter every phonon. The conductivity in grains includes 0.49 W/(m K) of tunnelling, which was calculated again with the walls' scattering added to the modes' widths. The values by axis within one grain include tunnelling.", "Tunnelling isn't calculated again for the mean values without four-phonon scattering and with one isotope of each element, but is held at 0.48 W/(m K).", "By the fitted force constants, the lowest optical mode at Γ is 70 cm⁻¹, moving the atoms mostly perpendicular to c, with 87% of its kinetic energy on Y and 13% on O; and the lowest mode of the waves that double the cell, at M, is 17 cm⁻¹, moving the atoms mostly perpendicular to c, with 73% of its kinetic energy on Y and 27% on O (17% on O2 and 10% on O1). Under 40 cm⁻¹ the fit can be off by tens of cm⁻¹, and can hide a weak instability. A mode can be low because its atoms are heavy, so these shares needn't show which atom is held most loosely.", "A separate calculation of its harmonic spectrum, by frozen waves, found no imaginary mode at its own wavevectors.", "The remaining notes are on the crystal's structure and ground state.", "The crystal lies 95 meV per atom above another structure of this formula, one from the Materials Project in space group P2/c."]}, "run_times": {"this_property": ["Drawing of randomly displaced supercells: 3 s on 4 vCPUs (Intel Xeon).", "r²SCAN single point, 66 runs: from 7 s (72 atoms, 4 k-points) to 26 s (90 atoms, 2×2×2 k-mesh) on 16 vCPUs, summing to 14 min.", "r²SCAN single point, 4 runs: from 19 s to 23 s (both of those: 90 atoms, 2 k-points) on 4 vCPUs (Intel Xeon), summing to 84 s.", "r²SCAN DFPT permittivity and Born charges with their ground state (18 atoms, 75 k-points, further k-points of its own for the field's response): 15 s on 16 vCPUs (AMD EPYC).", "phono3py and FourPhonon, phonon Boltzmann transport with three-phonon scattering and randomly sampled four-phonon processes, after a fit of force constants to given forces (18 atoms, 405 three-phonon q-points): 2.6 min on 16 vCPUs (AMD EPYC).", "Together these used 4.7 vCPU-hours."]}}